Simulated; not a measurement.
{"formula": "SrAu3Sc4O12", "space_group": "Im-3", "property": "orbital make-up of the electronic states", "method": {"name": "r²SCAN, with Löwdin's projections of the states", "program": "our DFT code", "known_error": "In our tests on 61 crystals, our DFT code and VASP agreed within 0.05 eV on a centre and 1 point on a share nine times in ten, but another choice of orbitals often changes a share by 10 to 60% of itself, and typically moves a centre by 0.1 eV, or by 0.3 for an early metal's d and 0.7 for a metal's p."}, "notes": ["Our DFT code projects the states on free atoms' orbitals, made orthogonal by Löwdin's method, and our own script averages over energy, so counts and shares are approximate.", "A shell's centre is the mean energy of the middle 80% of its filled states, over all its element's atoms, and its marks are the means around their 10% and 90% points. Its count includes its share of the bonds, so a formally empty shell has one too.", "What a shell has below the lowest energy that is counted, as in the 2s bands of N, O and F, is left out, so its count can be short.", "Energies are from the Fermi level, and states are counted down to −12 eV. A shell may have gaps between its marks, so its centre is a mean and needn't be a level. Weight in a distant band can pull a mark far out, and the centre too.", "Densities of states are of both spins, and are converged to about 5%, except beside narrow peaks and in dips. Those at the Fermi level are averaged over about 0.1 eV, so beside a steep edge they take in its tail.", "The rest of the states lies in shells that aren't named, such as most elements' outer s, or in no orbital, as between the atoms. Most metals' empty p shells aren't projected on, so their neighbours' counts and shares take in part of that weight.", "The empty d shell of Sr is projected on for the shares, and not for the counts.", "The d shells of Sr and Sc are wide enough to take in part of the neighbours' states, so their weight in the filled states and at the Fermi level can be too high.", "These states are calculated without spin–orbit coupling, which would split Au 5d.", "The remaining notes are on the crystal's structure and ground state.", "Without a U, r²SCAN can turn an insulating oxide or halide with moments into a metal.", "r²SCAN can give a metal moments that are too large, or that the real one lacks, and can choose the wrong order."], "caution": "The crystal's structure or ground state is in some doubt; see the notes after the results.", "values": {"filled_shells": {"Au 5d": {"electrons_per_atom": 8.7, "centre_eV": -3.69, "lower_mark_eV": -5.8, "upper_mark_eV": -0.7}, "Sc 3d": {"electrons_per_atom": 1.2, "centre_eV": -2.8, "lower_mark_eV": -5.2, "upper_mark_eV": -0.9}, "O 2p": {"electrons_per_atom": 5.0, "centre_eV": -2.38, "lower_mark_eV": -5.3, "upper_mark_eV": -0.6}}, "states_at_the_fermi_level_per_eV_per_atom": 0.39, "mean_states_per_eV_per_atom_in_ranges_from_the_fermi_level": {"−1.5 to 0 eV": 0.98, "−0.3 to 0 eV": 0.57, "0 to 0.3 eV": 0.17, "0 to 1.5 eV": 0.034}, "shares_at_the_fermi_level_percent": {"O 2p": 65, "Au 5d": 28, "Sr 4d": 2, "Sc 3d": 1, "the rest": 3}, "states_at_the_fermi_level_per_eV_per_atom_of_its_element": {"Sr 4d": 0.14, "Au 5d": 0.73, "Sc 3d": 0.023, "O 2p": 0.42}}, "structure": {"cell": {"a": 7.852}, "sites": [["Sr", "2a", 0, 0, 0], ["Au", "6b", 0, 0.5, 0.5], ["Sc", "8c", 0.25, 0.25, 0.25], ["O", "24g", 0, 0.1691, 0.3085]], "relaxed_in": "r²SCAN", "starting_structure": "a calculated one from the Alexandria database"}, "ground_state": {"method": "r²SCAN", "program": "our DFT code", "energy_above_hull_meV_per_atom": 63, "magnetic_order": "ferromagnetic", "kind_of_order_is_decided_in_this_method": false}, "notes_on_the_results": {"notes": ["Within 1.5 eV of the Fermi level the density of states, per eV and atom and averaged over about 0.1 eV, is highest (1.33) at −0.75 eV. It stays above half of that from −1.68 to −0.33 eV, which reaches beyond those 1.5 eV. Within 1.5 eV of the Fermi level it is lowest (0.000) at +1.25 eV.", "The remaining notes are on the crystal's structure and ground state.", "The magnetic order is undecided, since a rougher run with opposed spins, which are slight within the atomic spheres, ended near or below parallel spins and wasn't followed up.", "The ground state's Fermi level lies about 0.2 eV below a gap of about 2.1 eV, with 1 hole between them for every 20 atoms. A functional without exact exchange, or a high symmetry, can spread out a carrier that the real crystal traps."]}, "run_times": {"this_property": ["Our DFT code, r²SCAN single point with density of states, 2 runs (20 atoms, 7×7×7 k-mesh, 12×12×12 k-mesh for the density of states, spin-polarised): 36 to 56 s each on 16 vCPUs.", "Of these, the runs added for the analysis of the shells (methods run: r²SCAN) used 9.6 vCPU-minutes.", "Of these, the runs added for the analysis of the Fermi level (methods run: r²SCAN) used 15 vCPU-minutes.", "A calculation may also rest on runs that weren't added for it."]}}